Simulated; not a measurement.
{"formula": "Ni3FeSe4", "space_group": "P-43m", "property": "shifts of the vibrations at Γ with pressure", "method": {"name": "harmonic modes at Γ, from force constants by displacements in r²SCAN, in cells with 2% less and more volume, with the shape and atoms relaxed, in the same magnetic order", "program": "The DFT code, with our own scripts for the modes and their slopes", "known_error": "In our only test on a metal, Sb, the slope was nearly twice the measured one, while in 14 insulators without moments, half of 62 measured slopes, all under 10 cm⁻¹ per GPa, were met within 0.4."}, "notes": ["A Grüneisen parameter is −d ln ν/d ln V, and a slope is that times the frequency over the bulk modulus, both at zero pressure and 0 K.", "In our tests, two codes' Grüneisen parameters differed by up to 0.15 for lines above 170 cm⁻¹, and mostly by up to 0.4 for those from 90 to 150, and none under 90 was compared. For a line near 90 cm⁻¹ that pressure softens fast, they were −5.9 and −4.4.", "In our tests on 20 non-magnetic metals in r²SCAN, 1.5 times the k-points along each axis changed the highest line's Grüneisen parameter by 3% or less in 18, and by 10 and 14% in the other two.", "The k-points can move a metal's low modes far: in our tests a denser mesh raised one by half in one metal, and made a large imaginary one real in another.", "The remaining notes are on the crystal's structure and ground state.", "Without a U, r²SCAN can turn an insulating sulfide or selenide with moments into a metal, as r²SCAN did GaV₄S₈ in our tests, though most such metals had no gap in HSE06 either.", "r²SCAN can give a metal moments that are too large, or that the real one lacks, and can choose the wrong order."], "caution": "Some of these results are doubtful; see the notes after them.", "structure": {"cell": {"a": 5.376}, "sites": [["Ni", "3c", 0, 0.5, 0.5], ["Fe", "1b", 0.5, 0.5, 0.5], ["Se", "4e", 0.2481, 0.2481, 0.2481]], "relaxed_in": "r²SCAN", "starting_structure": "a calculated one from the Open Quantum Materials Database"}, "values": {"highest_mode_slope_cm-1_per_GPa": 2.9, "highest_mode_gruneisen_parameter": 0.45, "least_gruneisen_parameter_of_modes_from_50_cm-1": -0.19, "modes": [{"frequency_cm-1": 81, "symmetry": "T1", "allowed_in": "neither Raman nor infrared", "gruneisen_parameter": 0.6, "slope_cm-1_per_GPa": 1.0, "kinetic_energy_and_motion": "Se 55%, Ni 45%"}, {"frequency_cm-1": 124, "symmetry": "T2", "allowed_in": "Raman and infrared", "gruneisen_parameter": 0.8, "slope_cm-1_per_GPa": 2.2, "kinetic_energy_and_motion": "Se 75%, Ni 17%"}, {"frequency_cm-1": 182, "symmetry": "T2", "allowed_in": "Raman and infrared", "gruneisen_parameter": 0.97, "slope_cm-1_per_GPa": 3.9, "kinetic_energy_and_motion": "Ni 74%, Fe 24%"}, {"frequency_cm-1": 187, "symmetry": "A1", "allowed_in": "Raman", "gruneisen_parameter": -0.19, "slope_cm-1_per_GPa": -0.8, "kinetic_energy_and_motion": "Se 100%"}, {"frequency_cm-1": 192, "symmetry": "E", "allowed_in": "Raman", "gruneisen_parameter": 1.11, "slope_cm-1_per_GPa": 4.7, "kinetic_energy_and_motion": "Se 100%"}, {"frequency_cm-1": 229, "symmetry": "T1", "allowed_in": "neither Raman nor infrared", "gruneisen_parameter": 1.55, "slope_cm-1_per_GPa": 7.9, "kinetic_energy_and_motion": "Ni 55%, Se 45%; stretches Ni–Se"}, {"frequency_cm-1": 241, "symmetry": "T2", "allowed_in": "Raman and infrared", "gruneisen_parameter": 1.32, "slope_cm-1_per_GPa": 7.1, "kinetic_energy_and_motion": "Ni 61%, Se 39%; stretches Ni–Se"}, {"frequency_cm-1": 292, "symmetry": "T2", "allowed_in": "Raman and infrared", "gruneisen_parameter": 0.45, "slope_cm-1_per_GPa": 2.9, "kinetic_energy_and_motion": "Fe 57%, Se 28%, Ni 16%; stretches Fe–Se"}], "bulk_modulus_GPa": 45}, "ground_state": {"method": "r²SCAN", "program": "dft", "energy_above_hull_meV_per_atom": 37, "magnetic_order": "ferrimagnetic"}, "notes_on_the_results": {"notes": ["If it's really a metal, free electrons largely hide the infrared lines.", "Its harmonic spectrum, by frozen waves, has a mode of 136i cm⁻¹ at R, so the crystal may distort at 0 K, and all of this is for the undistorted structure. r²SCAN can invent an imaginary mode in a magnetic metal: in our test it gave a stable ferromagnet (hcp Co) a large one, in two programs."]}, "run_times": {"this_property": ["r²SCAN relaxation in a fixed cell, 3 runs (8 atoms, 9×9×9 k-mesh, spin-polarised, 3 steps): 22 to 32 s each on 16 vCPUs (AMD EPYC), summing to 76 s.", "r²SCAN finite-difference Γ-point phonons with their ground state, 3 runs (8 atoms, 9×9×9 k-mesh, spin-polarised): 5.8 to 9.6 min each on 16 vCPUs (Intel Xeon), summing to 23 min.", "Together these used 6.6 vCPU-hours."]}}